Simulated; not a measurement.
{"formula": "Ti5MoSn2", "space_group": "I4/mmm", "property": "plasma frequency and Fermi velocity", "method": {"name": "r²SCAN", "program": "The DFT code and BoltzTraP2 26.3.1", "known_error": "In our tests on 28 metals, its plasma frequencies missed the measured ones by 13% in the median and were mostly too high, most of all in the magnets Fe and FeSn, at 1.7 and 2.6 times the measured."}, "notes": ["BoltzTraP2 interpolated the bands from 2276 irreducible k-points. The sums over the Fermi surface are at 300 K, without spin–orbit coupling. The plasma frequency is Drude's, unscreened. All electrons are taken to have one mean free path λ, which isn't calculated. Correlations that make electrons heavier are left out.", "These are the figures of the magnetic order that is given, and can change much with that order.", "The remaining notes are on the crystal's structure and ground state.", "r²SCAN can give a metal moments that are too large, or that the real one lacks, and can choose the wrong order."], "values": {"plasma_frequency_eV": 2.18, "rms_fermi_velocity_1e5_m_per_s": 1.98, "resistivity_times_mean_free_path_1e-16_ohm_m2": 23.5, "lowest_plasma_frequency_eV": 2.1, "highest_plasma_frequency_eV": 2.33, "resistivity_times_mean_free_path_along_best_axis_1e-16_ohm_m2": 20.2, "resistivity_times_mean_free_path_along_worst_axis_1e-16_ohm_m2": 25.6}, "structure": {"cell": {"a": 4.81, "c": 12.168}, "sites": [["Ti", "2a", 0, 0, 0], ["Ti", "8g", 0, 0.5, 0.1154], ["Mo", "2b", 0, 0, 0.5], ["Sn", "4e", 0, 0, 0.2504]], "relaxed_in": "r²SCAN", "starting_structure": "a calculated one from the Alexandria database"}, "ground_state": {"method": "r²SCAN", "program": "dft", "energy_above_hull_meV_per_atom": 68, "magnetic_order": "antiferromagnetic"}, "notes_on_the_results": {"notes": ["The plasma frequency is 2.10 eV in the ab plane and 2.33 along c, with a root mean square of 2.18. On their own k-mesh, these sums have 0.81 states per eV and atom at the Fermi level.", "The resistivity times λ is 25.6 × 10⁻¹⁶ Ω m² in the ab plane and 20.2 along c, with a harmonic mean of 23.5."]}, "run_times": {"this_property": ["r²SCAN single point with band energies, 13 runs (16 atoms, 300 k-points, spin-polarised): from 45 s (bands at 58 k-points) to 3.1 min (bands at 569 k-points) on 16 vCPUs, summing to 27 min.", "BoltzTraP2, band interpolation and Boltzmann transport, 5 runs (16 atoms, 22 bands): from 4 s (58 irreducible k-points) to 45 s (2,276 irreducible k-points) on 4 vCPUs (AMD EPYC), summing to 70 s.", "Together these used 7.2 vCPU-hours."]}}